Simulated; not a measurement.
{"formula": "NiFeSnO4", "space_group": "Imma", "property": "a calculation that gave no result", "of": {"calculation": "the spins' linear response", "settings": {"transition": "Néel", "functional": "r2SCAN"}}, "method": {"name": "the spins' linear response, for the crystal as relaxed in r²SCAN+U (U = 2.4 eV on Ni and 2.5 eV on Fe)", "program": "dft"}, "notes": ["The remaining notes are on the crystal's structure and ground state.", "In our tests on oxides, the gap in r²SCAN with a U missed measured ones by 0.5 eV on average, and was about as often too wide as too narrow.", "r²SCAN+U can choose the wrong magnetic order, or give one to a crystal that really has none."], "caution": "The crystal's structure or ground state is in some doubt; see the notes after the results.", "structure": {"cell": {"a": 6.05, "b": 6.284, "c": 8.577}, "sites": [["Ni", "4c", 0.25, 0.25, 0.25], ["Fe", "4e", 0, 0.25, 0.6476], ["Sn", "4a", 0, 0, 0], ["O", "8h", 0, 0.0232, 0.2378], ["O", "8i", 0.229, 0.25, 0.0049]], "relaxed_in": "r²SCAN+U (U = 2.4 eV on Ni and 2.5 eV on Fe)", "starting_structure": "a calculated one from the Alexandria database"}, "ground_state": {"method": "r²SCAN+U", "program": "dft", "energy_above_hull_meV_per_atom": 34, "magnetic_order": "antiferromagnetic"}, "notes_on_the_results": {"notes": ["The calculation in r²SCAN gave no ordering temperature. The response leaves out the U with which the crystal was relaxed. In this calculation its electrons settled in a metallic state, which is probably not their lowest, so there are no values.", "The remaining notes are on the crystal's structure and ground state.", "The lowest calculated mixture of competing phases rests on the fitted energy of Ni, with which that metal's compounds are usually off by 0.1 eV for each of its atoms, and seldom by over 0.3. Alloys and other metal-rich compounds of Ni are left out in r²SCAN+U, and one of them might lower the mixture."]}, "run_times": {"this_calculation": ["r²SCAN single point (28 atoms, 54 k-points, spin-polarised, light settings): 17 s on 16 vCPUs (AMD EPYC)."]}}